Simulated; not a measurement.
{"formula": "SrRhTeO6", "space_group": "P312", "property": "Bader charges", "method": {"name": "r²SCAN, with Bader's analysis of the density", "program": "our DFT code", "known_error": "In our tests on over 100 crystals, our DFT code's and VASP's mean charges of an element differed by 0.01 e in the median, and by about 0.3 e at most, in perchlorates, where our DFT code's match a calculation with all the electrons."}, "notes": ["Sites are numbered by element in the order of the structure's list, and are given only where an element's atoms differ by 0.05 e or more.", "A range is over the atoms of one site, which the magnetic order or its distortion makes unlike.", "A Bader charge is not an oxidation state: in a salt it's usually smaller, and in an alloy it also counts how the atoms share the space.", "Our own script averages the atoms' charges, and gives any maximum of the density on a bond between two like atoms of a non-metal or metalloid to those atoms.", "The values leave out spin–orbit coupling.", "The remaining notes are on the crystal's structure and ground state.", "The ground state's two gaps alone don't show whether spin–orbit coupling has inverted the bands.", "The magnetic orders were compared without spin–orbit coupling, which is strong on Rh, and can change which is lowest.", "r²SCAN can choose the wrong magnetic order, or give one to a crystal that really has none."], "caution": "The crystal's structure or ground state is in some doubt; see the notes after the results.", "structure": {"cell": {"a": 5.209, "c": 5.4}, "sites": [["Sr", "1a", 0, 0, 0], ["Rh", "1d", "1/3", "2/3", 0.5], ["Te", "1f", "2/3", "1/3", 0.5], ["O", "6l", 0.3778, 0.0073, 0.7012]], "relaxed_in": "r²SCAN", "starting_structure": "a calculated one, made by putting other elements into a structure from the Materials Project or the Crystallography Open Database and relaxing it with the learned potential PET-OMat"}, "values": {"mean_charges_e": {"Sr": 1.72, "Rh": 1.66, "Te": 3.35, "O": -1.12}, "charges_of_unlike_sites_e": {"O": {"from": -1.15, "to": -1.08}}, "mean_basin_volumes_Å3": {"Sr": 17.8, "Rh": 11.1, "Te": 8.8, "O": 14.9}}, "ground_state": {"method": "r²SCAN", "program": "our DFT code", "energy_above_hull_meV_per_atom": 9, "magnetic_order": "ferromagnetic", "kind_of_order_is_decided_in_this_method": false}, "notes_on_the_results": {"notes": ["The remaining notes are on the crystal's structure and ground state.", "The magnetic order is undecided, since the lowest states are too close to rank with confidence.", "A distortion to a lower symmetry strains the crystal by up to 1.4% and shifts atoms by up to 0.05 Å, which is averaged out in the structure that is given.", "Without a U, the gap in r²SCAN of a compound with moments on an open d shell can be several times too narrow."]}, "run_times": {"this_property": ["Our DFT code, r²SCAN single point with Bader charges (9 atoms, 300 k-points, spin-polarised): 21 s on 16 vCPUs (AMD EPYC)."]}}